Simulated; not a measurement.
{"fragment": "Ti(CH3CH(CH2)O)", "formula": "TiC3H6O", "face": "Ti₅Si₃(0001)", "about": "Part of a network of reactions for the thermal atomic layer deposition of Ti5Si3 on itself. The slab was cut from the crystal at rev-vdW-DF2's lattice (a = 7.444, c = 5.105 Å), and is 7.7 Å thick, with its lowest 53% of atoms held and Si and Ti outermost. In rev-vdW-DF2 it had the lowest surface energy of 13 endings of 3 low-index faces that aren't polar, each in its smallest cell, at chemical potentials midway between those of the film's equilibria with its two neighbouring solids. It's a magnet in rev-vdW-DF2, with up to 0.3 μB on an atom, and the learned potentials that proposed its structures take no spin. In rev-vdW-DF2's tests of this slab with Cl, CO and an adatom, a finer k-mesh than the energies' moved an energy of adsorption by up to 0.005 eV (0.2%), and more held layers by 0.08 eV (3.8%), where the percentages are of those energies' mean size. The moments lie in the slab's held underside, and the calculated crystal has none. They vary by a few μB a cell with the method and the k-mesh, at little cost in energy. r²SCAN+rVV10 would make the clean slab a stronger magnet, and 10 meV an atom lower than without spin, but that state isn't used.", "method": "Plane-wave PAW DFT. rev-vdW-DF2 made the structures and vibrations, from starts that learned potentials proposed, and r²SCAN+rVV10, optB88-vdW and RPBE are single points on those structures. optB88-vdW is close kin to rev-vdW-DF2, so their agreement shows little, and RPBE has no dispersion, so it binds large fragments too weakly. A star marks what is adsorbed. Each fragment is alone in its cell on a clean face, where a film that grows is crowded and rough. Energies are electronic, with no zero-point energy unless they say so. The slab is Ti54Si36, with its lowest 48 atoms held, in a cell of 1.44 nm² by 25 Å, with a dipole correction. Its k-mesh is 2×2 shifted for structures and 3×3 shifted for energies, which are extrapolated from a Gaussian smearing of 0.2 eV. Each energy had a search for lower electronic states. rev-vdW-DF2's also tested for a magnet, and the other methods have spin only where it found one. Free molecules and solids were relaxed in rev-vdW-DF2 too, in cells and meshes of their own, and each method has one cutoff for them and the slab. Atoms count as bonded within 1.22 times the sum of their covalent radii plus 0.1 Å, and hollows of different stacking aren't told apart. Wavenumbers are with the slab held still, so by the reduced mass the stretch of a bond to one of its atoms is too low, by up to about half where that atom is much the lighter.", "search": "The learned potential PET-MAD relaxed 112 starts, which were made by docking it at random sites. It then tried 96 changes to the lowest. Another learned potential relaxed 144 more starts. DFT relaxed 4 of the proposed structures.", "known_errors": ["Against 9 binding energies of H, O and small molecules on Ru, Rh and Ir, derived from measurements, the mean absolute error was 0.33 eV (29% of the mean size) in rev-vdW-DF2, 0.49 (43%) in r²SCAN+rVV10, 0.33 (29%) in optB88-vdW and 0.29 (25%) in RPBE. In rev-vdW-DF2, all of them were too strong. RPBE's error is mostly that of NH₃ and two alkanes, which it binds too weakly or not at all. In rev-vdW-DF2, 7 differences between them of over 0.2 eV (0.61 on average) were 25% off, and 100% had the right sign. So rev-vdW-DF2 missed our pass mark (0.2 eV and 25%, with differences under 50% off and 85% right in sign). Trends between faces are barely tested. No measured case had a halogen, a precursor or a large ligand, or was on Mo or a compound.", "In all 26 whole reactions that were checked against tabulated enthalpies (of metal halides, carbonyls and RuO₄), all four methods put the way from the gaseous precursor to the film too far uphill, by a mean 1.6 to 1.9 eV a molecule (47% to 57% of the mean size). Their spread doesn't show this error, and how it's shared among the steps is unknown.", "A random 75 early fragments were searched again, about three times as hard and from another seed. In rev-vdW-DF2 that found a state over 0.1 eV lower (3% of a mean formation energy) in 6 of them, by at most 0.8 eV. The larger ones among them had had about 50 to 65 starts on PET-MAD, where later ones have 112."], "formation_energy_eV": {"reaction": "Ti(solid) + 3 CH4(g) + H2O(g) → Ti(CH3CH(CH2)O)* + 4 H2(g)", "rev-vdW-DF2": -0.42, "r²SCAN+rVV10": -0.26, "optB88-vdW": -0.45, "RPBE": 1.18, "range": "1.63 eV, 282% of their mean size (0.19 eV without RPBE)", "signs": "differ, but only by RPBE's"}, "in_rev-vdW-DF2": {"bonded": "Ti to 3 Si and 4 Ti; C to 3 Ti; H to 1 Ti; C to 1 Ti; O to 1 Ti", "bonds_to_the_slab_Å": {"Ti1–Ti(s)": [2.53, 2.89, 3.29, 3.32], "Ti1–Si(s)": [2.59, 2.61, 2.72], "C2–Ti(s)": [2.38, 2.42, 2.45], "H3–Ti(s)": [2.06], "C5–Ti(s)": [2.66], "O11–Ti(s)": [2.03]}, "own_bonds_Å": {"C2–C5": 1.57, "C5–C7": 1.52, "Ti1–O11": 2.01, "C5–O11": 1.45}, "bader_charge_e": "not given, as its basins were doubtful", "work_function_eV": {"clean": 4.54, "with_it": 3.92}, "d_band_centre_of_the_bonded_atoms_when_clean_eV": 0.99, "moment_of_the_cell_μB": {"clean": 2.07, "with_it": 4.74}, "largest_move_of_a_slab_atom_Å": 0.21, "wavenumbers_cm-1": "65 124 152 161 193 232 259 269 319 362 462 485 537 634 800 841 986 1026 1062 1173 1200 1283 1306 1329 1346 1432 1440 2597 2698 2923 2930 2995 3011", "poses_and_their_eV_above_it_on_the_structures_mesh": [["Ti to 3 Si and 4 Ti; C to 3 Ti; H to 1 Ti; C to 1 Ti; O to 1 Ti", 0.0], ["Ti to 3 Si and 4 Ti; C to 3 Ti; H to 1 Ti; C to 1 Ti; O to 1 Ti", 0.02]], "structure_Å": "Ti1 0.00 0.00 1.24; C2 -2.17 -3.45 1.50; H3 -3.20 -3.06 1.75; H4 -2.25 -4.51 1.88; C5 -1.23 -2.74 2.54; H6 -0.63 -3.52 3.05; C7 -2.00 -1.92 3.56; H8 -1.31 -1.43 4.27; H9 -2.69 -2.56 4.13; H10 -2.60 -1.14 3.04; O11 -0.26 -1.89 1.88; Ti(s) 0.12 0.24 -1.28; Ti(s) -2.07 2.12 -0.19; Ti(s) 2.75 1.18 -0.20; Ti(s) -0.51 -2.56 -0.02; Si(s) -2.11 -0.51 -0.18; Si(s) 0.42 2.46 0.16; Si(s) 1.92 -1.20 -0.07; Ti(s) -2.06 -5.24 -0.16; Ti(s) -3.58 -2.62 -0.22"}, "notes_on_the_results": {"doubts": ["It has no spin in r²SCAN+rVV10, which would make the slab a stronger magnet. Its energy includes rev-vdW-DF2's change with spin less the clean slab's, of -0.09 eV."]}, "run_times": ["a search for a fragment's poses with the learned potential PET-MAD (101 atoms): 989 s on 16 vCPUs (AMD EPYC).", "relaxations with a learned potential, and not DFT (101 atoms): 34 s on one shared H100.", "rev-vdW-DF2 relaxation of a slab, 5 runs (90 to 101 atoms): 360 to 1,140 s each on 16 vCPUs (AMD EPYC, Intel Xeon).", "rev-vdW-DF2 single point on a slab, with a search for lower electronic states, 4 runs (90 to 101 atoms): 38 to 9,352 s each on 16 vCPUs (AMD EPYC, Intel Xeon).", "r²SCAN+rVV10 single point on a slab, with a search for lower electronic states, 2 runs (90 to 101 atoms): 334 to 764 s each on 16 vCPUs (Intel Xeon).", "optB88-vdW single point on a slab, with a search for lower electronic states (90 atoms): 889 s on 16 vCPUs (AMD EPYC).", "RPBE single point on a slab, with a search for lower electronic states (90 atoms): 1,175 s on 16 vCPUs (AMD EPYC).", "rev-vdW-DF2 single point on a slab, with a search for lower electronic states (101 atoms): 513 s on 32 vCPUs (AMD EPYC).", "rev-vdW-DF2 force constants of an adsorbate by finite differences in the DFT code, 2 runs (101 atoms): 1,052 to 1,507 s each on 16 vCPUs (AMD EPYC).", "optB88-vdW single point on a slab, with a search for lower electronic states (101 atoms): 527 s on 32 vCPUs (AMD EPYC).", "RPBE single point on a slab, with a search for lower electronic states (101 atoms): 548 s on 32 vCPUs (Intel Xeon)."]}